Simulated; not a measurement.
{"formula": "Dy3CoGaS7", "space_group": "P6_3", "property": "altermagnetism and spin splitting", "method": {"name": "r²SCAN", "program": "our DFT code", "known_error": "Its classing of a given order agreed with a second analysis for all 137 antiferromagnets in our tests, so it is as sure as the calculated order and structure."}, "notes": ["These values belong to the calculated collinear order, which may well not be the real one, and another order would have others.", "The class leaves out the moments of the 4f electrons that are held in the core, and so holds only while those have no order of their own.", "The remaining notes are on the crystal's structure and ground state.", "Dy is calculated as trivalent, with its 4f electrons held in the core, so their moment and levels are left out. Its PAW file is pslibrary's, regenerated with an added f projector that was set by agreement with VASP.", "r²SCAN can choose the wrong magnetic order, or give one to a crystal that really has none."], "caution": "The crystal's structure or ground state is in some doubt; see the notes after the results.", "structure": {"cell": {"a": 9.579, "c": 6.138}, "sites": [["Dy", "6c", 0.1559, 0.377, 0], ["Co", "2a", 0, 0, 0.173], ["Ga", "2b", "1/3", "2/3", 0.5735], ["S", "2b", "1/3", "2/3", 0.2082], ["S", "6c", 0.0881, 0.5674, 0.7312], ["S", "6c", 0.1028, 0.2358, 0.4081]], "relaxed_in": "r²SCAN", "starting_structure": "a calculated one from the Materials Project"}, "values": {"is_altermagnet_without_4f_moments": false, "largest_spin_moment_within_a_sphere_without_4f_moments_μB": 2.42, "best_other_order_less_best_altermagnet_meV_per_magnetic_atom": -19}, "ground_state": {"method": "r²SCAN", "program": "our DFT code", "energy_above_hull_meV_per_atom": 26, "magnetic_order_without_4f_moments": "antiferromagnetic", "kind_of_order_is_decided_in_this_method": false}, "notes_on_the_results": {"notes": ["In the calculated order, spins are parallel out to 9.21 Å, and opposed in 2/3 of the Co–Co pairs at 9.58 Å and in 2/3 at 10.06 Å. The real crystal's pattern can be another.", "It isn't an altermagnet, since a translation takes one spin's atoms to the other's, which makes the two spins' bands the same at every k-point. Of the orders that were searched, the best altermagnet lies 19 meV per Co higher. That compares the best order of each sort on the structure and k-points of the search's rougher runs, and so leaves out what each gains by relaxing.", "The remaining notes are on the crystal's structure and ground state.", "In its magnetic order, a distortion shifts atoms by up to 0.02 Å, which is averaged out in the structure that is given.", "Without a U, the gap in r²SCAN of a compound with moments on an open d shell can be several times too narrow."]}}